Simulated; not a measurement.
{"formula": "HgC3NH4Cl2", "space_group": "P-1", "property": "lattice thermal conductivity", "of": {"temperature_K": 600}, "method": {"name": "the phonons' Boltzmann equation with three-phonon, four-phonon and isotope scattering, and wave-like tunnelling between branches, on forces from r²SCAN+rVV10", "program": "The DFT code, phono3py 4.13 and FourPhonon 1.3, with our own scripts for the force constants", "known_error": "In our tests near 300 K, some in PBEsol, crystals that were too anharmonic for this method or had imaginary modes came out at 0.3 to 4 times the measured value."}, "notes": ["An element's sites are numbered in the order in which the structure lists them.", "Wavevectors q are in the reciprocal axes of the conventional cell.", "The values leave out spin–orbit coupling.", "The remaining notes are on the crystal's structure and ground state.", "In a crystal of molecules, the gap in r²SCAN+rVV10 was typically 35 to 45% narrower than by G₀W₀ in our tests."], "caution": "Some of these results are doubtful; see the notes after them.", "structure": {"cell": {"a": 3.843, "b": 8.017, "c": 9.953, "alpha": 80.62, "beta": 86.34, "gamma": 80.18}, "sites": [["N", "2i", 0.0171, 0.3779, 0.1152], ["H", "2i", 0.083, 0.4111, 0.6765], ["H", "2i", 0.1038, 0.7868, 0.0079], ["H", "2i", 0.2535, 0.6991, 0.2443], ["H", "2i", 0.3492, 0.4768, 0.3091], ["Hg", "2i", 0.1337, 0.1245, 0.3101], ["C", "2i", 0.0565, 0.6579, 0.0048], ["C", "2i", 0.0751, 0.5363, 0.123], ["C", "2i", 0.1547, 0.5779, 0.2567], ["Cl", "2i", 0.3009, 0.7816, 0.5259], ["Cl", "2i", 0.3963, 0.0161, 0.819]], "relaxed_in": "r²SCAN+rVV10", "starting_structure": "a measured one from the Crystallography Open Database"}, "values": {"conductivity_W_per_m_K": null}, "ground_state": {"method": "r²SCAN+rVV10", "program": "dft", "energy_above_hull_meV_per_atom": 227, "magnetic_order": "none"}, "notes_on_the_results": {"notes": ["The conductivity isn't settled, since at 600 K the calculated widths of its phonons are on average 71.5% of their frequencies, counting none as over 100%, and we trust this perturbation theory only up to 8%. Without four-phonon scattering, whose calculated rates are unsure once they are so high, the mean width would be 9.0%. The fitted force constants give no imaginary phonon.", "Much of the heat would pass by tunnelling between modes, which this method overestimates in a crystal of weakly bound layers, chains or molecules. The solution itself came to 1.91 W/(m K), as a mean over directions. That and the figures below may be far off, and count as no values. In our tests, crystals that were too anharmonic mostly came out at 0.4 to 0.9 times their measured conductivities, but CuI at 4 times. The force constants were fitted to the forces in 142 randomly displaced supercells, with Born charges found by perturbation theory with r²SCAN.", "By direction, the solution came to 1.70 W/(m K) along a, 2.46 along b and 1.64 along c, and its principal values are 1.47, 1.79 and 2.48. The lowest lies 46° from a. The lowest isn't settled, since much of it is tunnelling between modes, which this method overestimates across weakly bound layers or chains. The middle principal value, 1.79, may be too high, since 98% of it is tunnelling between modes, which this method overestimates across weakly bound chains or molecules.", "The heat capacity is 2.12 MJ/(m³ K). In displacements as large as classical thermal motion's, the cubic forces are 19% of the harmonic ones. The strongest bonds set that figure, which says little of a loosely held atom. Over all the modes, most of which carry little heat, the phonons' widths are on average 71.5% of their frequencies, and would be 9.0% without four-phonon scattering. Four-phonon collisions make 63% of the scattering of those that carry the heat.", "Half of the heat is carried by phonons below 22 cm⁻¹, and nine tenths below 42, in a spectrum that reaches 3166 and whose widest gap runs from 1616 to 3023. Half is carried by free paths of over 1.5 nm, in modes that hold 0.45% of the heat capacity. Half is carried by phonons that are faster than 1.5 km/s, and half by those that live longer than 1.1 ps. These medians follow whichever modes still carry the heat, so more scattering can raise them.", "By frequency, in steps of 10 cm⁻¹ from zero, the shares of the heat are 10, 34, 32, 12, 7 and 1%, with 4% above 60. By branch, counted from the lowest at each wavevector, the first 6 carry 25, 36, 16, 8, 9 and 2%, and the other 60 together 4%.", "These are the 8 modes with the largest shares of the heat on this mesh of 275 wavevectors, each with its number of equivalent wavevectors, its frequency, speed and lifetime, and their joint share: branch 2 at q = (0, 0, 1/5), ×2, 12 cm⁻¹, 1.7 km/s, 3.1 ps, 3.6%; branch 2 at q = (1/11, 0, −1/5), ×2, 19 cm⁻¹, 1.9 km/s, 2.2 ps, 3.2%; branch 2 at q = (0, 1/5, 1/5), ×2, 13 cm⁻¹, 1.6 km/s, 2.5 ps, 3.1%; branch 2 at q = (1/11, 1/5, 1/5), ×2, 19 cm⁻¹, 1.6 km/s, 2.7 ps, 3.0%; branch 1 at q = (1/11, 0, 1/5), ×2, 17 cm⁻¹, 1.8 km/s, 2.1 ps, 2.8%; branch 1 at q = (0, 1/5, 0), ×2, 9 cm⁻¹, 1.0 km/s, 4.3 ps, 2.3%; branch 2 at q = (1/11, 1/5, 0), ×2, 18 cm⁻¹, 1.7 km/s, 1.8 ps, 2.3%; branch 3 at q = (1/11, 0, 1/5), ×2, 24 cm⁻¹, 2.1 km/s, 1.3 ps, 2.3%. The modes nearest Γ also stand for the longer waves that the mesh misses, so their shares, and those of the lowest frequencies, depend on the mesh. The four-phonon rates are sampled at random, so the lifetime and share of a mode that is scattered mostly that way can be far off.", "It would be 9% higher without four-phonon scattering, the same with one isotope of each element, and the same by relaxation times. Tunnelling between modes gives 98% of it, or 1.9 W/(m K), which is left out of the shares of the heat above. In grains of 100 nm, whose walls scatter every phonon, it is 1.91 W/(m K), or 100% as much. That includes 1.9 W/(m K) of tunnelling, which was calculated again with the walls' scattering added to the modes' widths. Of the heat in those grains, tunnelling aside, half is carried below 22 cm⁻¹ and nine tenths below 42, and the lowest three branches carry 77%. Tunnelling isn't calculated again for the mean values without four-phonon scattering and with one isotope of each element, but is held at 1.9 W/(m K).", "By the fitted force constants, the lowest optical mode at Γ is 21 cm⁻¹, moving the atoms mostly along a, with 75% of its kinetic energy on Hg and 19% on Cl (11% on Cl2); and the lowest mode of the waves that double the cell, at q = (0, 0, 1/2), is 14 cm⁻¹, moving the atoms mostly along a, with 70% of its kinetic energy on Hg and 23% on Cl (12% on Cl1 and 11% on Cl2). Under 40 cm⁻¹ the fit can be off by tens of cm⁻¹, and can hide a weak instability. A mode can be low because its atoms are heavy, so these shares needn't show which atom is held most loosely.", "At 600 K its phonons are strongly damped. Heat then also shifts their frequencies, which is left out, and can change the value by a third or more. The widths and the four-phonon share may be too high, and the conductivity too low, since the crystal has stiff bonds, with phonons up to 3166 cm⁻¹, and where such bonds swing, as in a molecular ion, this method can overstate four-phonon scattering. Hydrogen's zero-point motion is large, and its effect on the force constants is left out. In our test, r²SCAN gave LiH 1.5 times its measured conductivity, and NaH 3 times a pressed pellet's.", "In its harmonic spectrum, by frozen waves, a mode at Γ or on the zone's boundary is too soft, beside the calculation's noise, to be sure of its frequency or that it's real."]}, "run_times": {"this_property": ["Drawing of randomly displaced supercells: 7 s on 4 vCPUs (AMD EPYC).", "r²SCAN+rVV10 single point, 146 runs: from 5 s (66 atoms, 2×2×2 k-mesh) to 21 s (110 atoms, 2×2×2 k-mesh) on 16 vCPUs, summing to 24 min.", "r²SCAN DFPT permittivity and Born charges with their ground state (22 atoms, 56 k-points, further k-points of its own for the field's response): 24 s on 16 vCPUs (Intel Xeon).", "phono3py and FourPhonon, phonon Boltzmann transport with three-phonon scattering and randomly sampled four-phonon processes, after a fit of force constants to given forces (22 atoms, 275 three-phonon q-points): 14 min on 16 vCPUs (Intel Xeon).", "Together these used 10 vCPU-hours."]}}